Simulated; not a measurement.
{"formula": "K3BiSc2Se6", "space_group": "C2/m", "property": "relaxed structure and formation energy", "method": {"name": "r²SCAN+rVV10", "program": "dft"}, "notes": ["A learned potential took the relaxation's first steps, and DFT finished it. No distortion of lower symmetry was looked for, except any that an order of spins or orbitals brings, so the crystal may be unstable against one.", "The values with spin–orbit coupling rest on a further run, with no atom moved. All the others leave it out. In our tests on four compounds of Pb, formation energies lay 0.12 eV per atom below measured enthalpies on average without the coupling, and 0.03 below with it.", "The hull is built from a list of measured and predicted phases of these elements, in the same method. Most of those were relaxed by a learned potential and then loosely by DFT, which in a few left the potential's cell as it was.", "In our tests the cohesive energies of 22 transition metals missed by 0.4 eV per atom on average, and a compound carries its elements' errors in proportion.", "Without spin–orbit coupling, which lowers free atoms of Tl, Pb, Bi and Po, the cohesive energy is too high.", "A label such as K1 counts that element's sites, in the structure's order.", "The formation energy is relative to bcc K, rhombohedral Bi, hcp Sc (ferromagnetic in r²SCAN+rVV10, unlike the real metal; the moments lower that metal by about 40 meV per Sc atom) and trigonal Se.", "Our list of phases has no other structure of this formula, so none was compared.", "With spin–orbit coupling a gap in r²SCAN+rVV10 is usually too narrow, so it needn't be nearer the real one than the gap without."], "caution": "Some of these results are doubtful; see the notes after them.", "values": {"formation_energy_eV_per_atom": -1.564, "energy_above_hull_meV_per_atom": 6, "cohesive_energy_eV_per_atom": 4.06, "band_gap_eV": 2.32, "gap_is_direct": false, "least_direct_gap_eV": 2.58, "density_g_per_cm3": 4.54, "volume_Å3_per_atom": 27.14, "magnetic_order": "none", "formation_energy_with_spin_orbit_eV_per_atom": -1.537, "band_gap_with_spin_orbit_eV": 2.18, "least_direct_gap_with_spin_orbit_eV": 2.18, "dimensions_of_bonding": 3, "is_polar": false, "nearest_neighbours_Å": {"Sc–Se": 2.75, "Bi–Se": 2.91, "K–Se": 3.16}, "neighbours": {"K1": "6 Se (2 at 3.16 and 4 at 3.30 Å) [KSe₆ octahedron, angles 76 to 104°]", "K2": "6 Se (2 at 3.19, 2 at 3.27 and 2 at 3.30 Å) [KSe₆ octahedron, angles 75 to 106°]", "Bi": "6 Se (2 at 2.91 and 4 at 2.92 Å) [BiSe₆ octahedron, angles 85 to 95°]", "Sc": "6 Se at 2.75 Å [ScSe₆ octahedron, angles 84 to 93°]", "Se1": "2 Sc at 2.75 Å, 1 Bi at 2.91 Å and 3 K (1 at 3.16 and 2 at 3.27 Å)", "Se2": "2 Sc at 2.75 Å, 1 Bi at 2.92 Å and 3 K (1 at 3.19 and 2 at 3.30 Å)"}, "shortest_distances_of_other_pairs_Å": {"K–K": 3.95}, "lowest_mixture_of_other_formulas": [{"formula": "KScSe2", "space_group": "R-3m", "share_of_atoms": 0.667, "formation_energy_eV_per_atom": -1.891, "structure_is_by_analogy": true}, {"formula": "KBiSe2", "space_group": "R-3m", "share_of_atoms": 0.333, "formation_energy_eV_per_atom": -0.928}], "energy_above_that_mixture_meV_per_atom": 6}, "structure": {"cell": {"a": 7.075, "b": 12.253, "c": 7.877, "beta": 107.47}, "sites": [["K", "2a", 0, 0, 0], ["K", "4g", 0, 0.339, 0], ["Bi", "2d", 0, 0.5, 0.5], ["Sc", "4h", 0, 0.1674, 0.5], ["Se", "4i", 0.2147, 0, 0.7007], ["Se", "8j", 0.2438, 0.3239, 0.7027]], "relaxed_in": "r²SCAN+rVV10", "before_relaxation": {"source": "a calculated one from the Alexandria database", "space_group": "C2/m", "cell": {"a": 7.15, "b": 12.387, "c": 7.997, "beta": 107.4}, "sites": [["K", "2a", 0, 0, 0], ["K", "4g", 0, 0.3383, 0], ["Bi", "2d", 0, 0.5, 0.5], ["Sc", "4h", 0, 0.1673, 0.5], ["Se", "4i", 0.2135, 0, 0.6986], ["Se", "8j", 0.2432, 0.3237, 0.6999]]}}, "notes_on_the_results": {"notes": ["Through its 6 Se, Bi shares edges with 6 Sc. Through its 6 Se, Sc shares edges with 3 Bi and 3 Sc. That count leaves out K.", "No moments survive from a start with parallel spins.", "The band gap is indirect, from a point near k = (0.2, 0, −0.12) to the zone-boundary point k = (0, 1, 0). The least direct gap lies at a point near k = (0, 0.44, 0). Here k is in the reciprocal axes of the conventional cell.", "Spin–orbit coupling narrows the gap in r²SCAN+rVV10 little, if at all. In our tests on such compounds of Pb, Bi or Po, that gap was typically 20 to 30% narrower than HSE06's, which may itself be too wide."], "on_the_method": {"known_error": "On compounds with a large volume per atom in our tests, it missed measured formation enthalpies by 0.06 eV per atom and volumes by 1.7% on average. Its competing phases and elements may have used any of our builds. Put on one zero, their energies agreed within 0.13 meV per atom in nine of ten, but about one magnetic run in fifty ended in another state."}}, "run_times": {"relaxation_and_ground_state": ["The learned potential PET-MAD, first guess at the structure, which DFT may not use (12 atoms): 8 s on 4 vCPUs (AMD EPYC).", "r²SCAN+rVV10 single point, 2 runs (12 atoms): 19 s (3×3×3 k-mesh) and 43 s (30 k-points, spin-polarised) on 4 vCPUs (Intel Xeon).", "r²SCAN+rVV10 single point (12 atoms, 135 k-points): 12 s on 16 vCPUs (Intel Xeon).", "r²SCAN+rVV10 relaxation (12 atoms, 30 k-points, 5 steps): 7 s on 16 vCPUs (Intel Xeon).", "r²SCAN+rVV10 single point with band energies, 3 runs (12 atoms, 30 k-points): from 9 s (bands at 51 k-points) to 14 s (bands at 42 k-points) on 16 vCPUs (Intel Xeon), summing to 35 s.", "r²SCAN+rVV10 single point with band energies (12 atoms, 30 k-points, bands at 5 k-points): 26 s on 4 vCPUs (Intel Xeon).", "r²SCAN+rVV10+SOC single point with band energies, 2 runs (12 atoms, 3×3×3 k-mesh): 17 s (bands at 13 k-points) and 20 s (with a search for the band edges over many further k-points) on 16 vCPUs (Intel Xeon).", "Together these used 31 vCPU-minutes."]}}